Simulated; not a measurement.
{"formula": "W2Ru5ZnB2", "space_group": "P4/mbm", "property": "orbital make-up of the electronic states", "method": {"name": "r²SCAN, with Löwdin's projections of the states", "program": "our DFT code", "known_error": "In our tests on 61 crystals, our DFT code and VASP agreed within 0.05 eV on a centre and 1 point on a share nine times in ten, but another choice of orbitals often changes a share by 10 to 60% of itself, and typically moves a centre by 0.1 eV, or by 0.3 for an early metal's d and 0.7 for a metal's p."}, "notes": ["Our DFT code projects the states on free atoms' orbitals, made orthogonal by Löwdin's method, and our own script averages over energy, so counts and shares are approximate.", "A shell's centre is the mean energy of the middle 80% of its filled states, over all its element's atoms, and its marks are the means around their 10% and 90% points. Its count includes its share of the bonds, so a formally empty shell has one too.", "In our tests against measurement (in arXiv:1505.05245 and arXiv:2007.11150), r²SCAN put the d states of Zn and Cd 1.6 to 3.2 eV too high.", "Energies are from the Fermi level, and states are counted down to −12 eV, or −17 for W 5d, Zn 3d and B 2p. A shell may have gaps between its marks, so its centre is a mean and needn't be a level. Weight in a distant band can pull a mark far out, and the centre too.", "Densities of states are of both spins, and are converged to about 5%, except beside narrow peaks and in dips. Those at the Fermi level are averaged over about 0.1 eV, so beside a steep edge they take in its tail.", "The rest of the states lies in shells that aren't named, such as most elements' outer s, or in no orbital, as between the atoms. Most metals' empty p shells aren't projected on, so their neighbours' counts and shares take in part of that weight.", "These states are calculated without spin–orbit coupling, which would split W 5d."], "structure": {"cell": {"a": 9.235, "c": 2.896}, "sites": [["W", "4g", 0.1785, 0.6785, 0], ["Ru", "2c", 0, 0.5, 0.5], ["Ru", "8j", 0.0684, 0.2166, 0.5], ["Zn", "2a", 0, 0, 0], ["B", "4g", 0.3738, 0.8738, 0]], "relaxed_in": "r²SCAN", "starting_structure": "a calculated one from the Alexandria database"}, "values": {"filled_shells": {"W 5d": {"electrons_per_atom": 4.7, "centre_eV": -3.1, "lower_mark_eV": -5.9, "upper_mark_eV": -0.8}, "Ru 4d": {"electrons_per_atom": 7.3, "centre_eV": -3.12, "lower_mark_eV": -6.3, "upper_mark_eV": -0.8}, "Zn 3d": {"electrons_per_atom": 9.9, "centre_eV": -7.13, "lower_mark_eV": -7.5, "upper_mark_eV": -6.0}, "B 2p": {"electrons_per_atom": 2.5, "centre_eV": -4.84, "lower_mark_eV": -7.1, "upper_mark_eV": -1.9}}, "states_at_the_fermi_level_per_eV_per_atom": 0.33, "mean_states_per_eV_per_atom_in_ranges_from_the_fermi_level": {"−1.5 to 0 eV": 0.77, "−0.3 to 0 eV": 0.45, "0 to 0.3 eV": 0.28, "0 to 1.5 eV": 0.54}, "shares_at_the_fermi_level_percent": {"Ru 4d": 60, "W 5d": 27, "B 2p": 3, "Zn 3d": 1, "the rest": 9}, "states_at_the_fermi_level_per_eV_per_atom_of_its_element": {"W 5d": 0.44, "Ru 4d": 0.39, "Zn 3d": 0.039, "B 2p": 0.05}}, "ground_state": {"method": "r²SCAN", "program": "our DFT code", "energy_above_hull_meV_per_atom": 0, "magnetic_order": "none"}, "notes_on_the_results": {"notes": ["Within 1.5 eV of the Fermi level the density of states, per eV and atom and averaged over about 0.1 eV, is highest (1.04) at −1.40 eV. Within 1.5 eV of the Fermi level it is lowest (0.27) at +0.25 eV."]}, "run_times": {"this_property": ["Our DFT code, r²SCAN single point with density of states (20 atoms, 192 k-points, 1,127-point k-mesh for the density of states): 43 s on 16 vCPUs (AMD EPYC)."]}}